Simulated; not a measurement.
{"formula": "BiGa2Al(BO3)4", "space_group": "C2", "property": "band gap", "method": {"name": "HSE06, without phonons or spin–orbit coupling, but for the values that name the coupling", "program": "dft", "known_error": "In our tests on 56 compounds of Tl, Pb or Bi, HSE06 without spin–orbit coupling missed the measured gap by 0.5 eV on average, and was usually too wide."}, "notes": ["HSE06's band edges were sought on its k-mesh, at points where the ground state's bands lie at or near their edges, and where its own levels pointed to a narrower gap. So a place that symmetry doesn't fix is usually taken from those bands, and is only rough.", "The change that spin–orbit coupling makes to the gap is from HSE06 made self-consistent with it.", "In our tests on 16 gaps under 4 eV, HSE06 with the coupling was 0.2 eV narrower than measured on average, and it can be 1 eV narrower in an ionic crystal.", "Coordinates of k are in the reciprocal axes of the conventional cell."], "structure": {"cell": {"a": 7.351, "b": 9.45, "c": 6.007, "beta": 113.42}, "sites": [["Bi", "2a", 0, -0.0005, 0], ["Ga", "4c", 0.2248, 0.2219, 0.5557], ["Al", "2a", 0, 0.554, 0], ["B", "2b", 0, 0.4998, 0.5], ["B", "2b", 0, 0.9442, 0.5], ["B", "4c", 0.222, 0.2776, 0.0556], ["O", "2b", 0, 0.0896, 0.5], ["O", "2b", 0, 0.3535, 0.5], ["O", "4c", 0.0672, 0.5717, 0.3461], ["O", "4c", 0.0919, 0.8763, 0.3731], ["O", "4c", 0.1719, 0.2013, 0.2169], ["O", "4c", 0.1975, 0.421, 0.0286], ["O", "4c", 0.1999, 0.7031, 0.0842]], "relaxed_in": "r²SCAN", "starting_structure": "a calculated one from the Materials Project"}, "values": {"band_gap_eV": 5.42, "gap_type": "indirect", "valence_top_at": "near k = (0.67, 0, −0.67)", "conduction_bottom_at": "zone-boundary point k = (0.5, 0.5, −0.5)", "least_direct_gap_eV": 5.57, "least_direct_gap_at": "zone-boundary point k = (0.5, 0.5, −0.5)", "band_gap_with_spin_orbit_eV": 4.37, "least_direct_gap_with_spin_orbit_eV": 4.43}, "ground_state": {"method": "r²SCAN", "program": "dft", "energy_above_hull_meV_per_atom": 8, "band_gap_eV": 4.57, "band_gap_with_spin_orbit_eV": 3.55, "magnetic_order": "none"}, "run_times": {"this_property": ["HSE06 single point with band energies, 2 runs (20 atoms): 26 s (3×3×3 k-mesh, bands at 3 k-points) and 40 s (36 k-points, bands at 6 k-points) on 16 vCPUs (AMD EPYC).", "HSE06+SOC single point with band energies (20 atoms, 3×3×3 k-mesh, bands at 3 k-points): 3.3 min on 16 vCPUs (AMD EPYC).", "Together these used 71 vCPU-minutes."]}}